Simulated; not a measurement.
{"formula": "La5PS4", "space_group": "I4/mmm", "property": "orbital make-up of the electronic states", "method": {"name": "r²SCAN+rVV10, with Löwdin's projections of the states", "program": "our DFT code", "known_error": "In our tests on 61 crystals, our DFT code and VASP agreed within 0.05 eV on a centre and 1 point on a share nine times in ten, but another choice of orbitals often changes a share by 10 to 60% of itself, and typically moves a centre by 0.1 eV, or by 0.3 for an early metal's d and 0.7 for a metal's p."}, "notes": ["Our DFT code projects the states on free atoms' orbitals, made orthogonal by Löwdin's method, and our own script averages over energy, so counts and shares are approximate.", "A shell's centre is the mean energy of the middle 80% of its filled states, over all its element's atoms, and its marks are the means around their 10% and 90% points. Its count includes its share of the bonds, so a formally empty shell has one too.", "Energies are from the Fermi level, and states are counted down to −12 eV, or −17 for La 5d, P 3p and S 3p. A shell may have gaps between its marks, so its centre is a mean and needn't be a level. Weight in a distant band can pull a mark far out, and the centre too.", "Densities of states are of both spins, and are converged to about 5%, except beside narrow peaks and in dips. Those at the Fermi level are averaged over about 0.1 eV, so beside a steep edge they take in its tail.", "The rest of the states lies in shells that aren't named, such as most elements' outer s, or in no orbital, as between the atoms. Most metals' empty p shells aren't projected on, so their neighbours' counts and shares take in part of that weight.", "The d shell of La is wide enough to take in part of the neighbours' states, so its weight in the filled states and at the Fermi level can be too high.", "The f shell of La is empty in the free atom, so its count is mixed in from other states, and its weight in the filled states and at the Fermi level depends much on the projection."], "values": {"filled_shells": {"La 5d": {"electrons_per_atom": 2.0, "centre_eV": null, "lower_mark_eV": null, "upper_mark_eV": -0.3}, "La 4f": {"electrons_per_atom": 0.2, "centre_eV": -2.43, "lower_mark_eV": -4.9, "upper_mark_eV": -0.1}, "P 3p": {"electrons_per_atom": 3.7, "centre_eV": -2.63, "lower_mark_eV": -3.5, "upper_mark_eV": -1.9}, "S 3p": {"electrons_per_atom": 4.5, "centre_eV": -4.59, "lower_mark_eV": -5.4, "upper_mark_eV": -4.0}}, "states_at_the_fermi_level_per_eV_per_atom": 0.46, "mean_states_per_eV_per_atom_in_ranges_from_the_fermi_level": {"−1.5 to 0 eV": 0.26, "−0.3 to 0 eV": 0.41, "0 to 0.3 eV": 0.54, "0 to 1.5 eV": 0.81}, "shares_at_the_fermi_level_percent": {"La 5d": 71, "La 4f": 17, "S 3p": 5, "P 3p": 2, "the rest": 6}, "states_at_the_fermi_level_per_eV_per_atom_of_its_element": {"La 5d": 0.66, "La 4f": 0.15, "P 3p": 0.075, "S 3p": 0.057}}, "structure": {"cell": {"a": 4.174, "c": 29.51}, "sites": [["La", "2a", 0, 0, 0], ["La", "4e", 0, 0, 0.2007], ["La", "4e", 0, 0, 0.4001], ["P", "2b", 0, 0, 0.5], ["S", "4e", 0, 0, 0.1008], ["S", "4e", 0, 0, 0.3]], "relaxed_in": "r²SCAN+rVV10", "starting_structure": "a calculated one from the Alexandria database"}, "ground_state": {"method": "r²SCAN+rVV10", "program": "our DFT code", "energy_above_hull_meV_per_atom": 10, "magnetic_order": "none"}, "notes_on_the_results": {"notes": ["Part of La 5d lies far down, among the s bands, which pull its lower mark down to −9.4 eV, and can pull its centre too, which comes out at −3.37 eV, so neither is given as a value.", "Within 1.5 eV of the Fermi level the density of states, per eV and atom and averaged over about 0.1 eV, is highest (2.23) at the upper end of that range. Within 1.5 eV of the Fermi level it is lowest (0.094) at the lower end of that range."]}, "run_times": {"this_property": ["Our DFT code, r²SCAN+rVV10 single point with density of states (10 atoms, 9×9×9 k-mesh, 16×16×16 k-mesh for the density of states): 43 s on 16 vCPUs (AMD EPYC)."]}}